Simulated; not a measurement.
{"formula": "YFe2Co", "space_group": "R-3m", "property": "magnetic ground state among collinear orders", "method": {"name": "r²SCAN", "program": "dft", "known_error": "On metals of V to Ni other than oxides and halides in our tests, it told rightly whether a magnet has a net moment or is an antiferromagnet in 82 of 96, made strong magnets' net moments 14% too large on average, and gave moments to 13 of 22 that have no magnetic order. Its competing phases and elements may have used any of our builds. Put on one zero, their energies agreed within 0.13 meV per atom in nine of ten, but about one magnetic run in fifty ended in another state."}, "notes": ["The moments are spins alone, and a site's is that within a sphere whose radius is about 0.4 of its atom's shortest bond.", "A label such as Y1 counts that element's sites, in the structure's order.", "Moments that are too large can reverse the polarisation's sign, as they do in iron.", "r²SCAN puts the magnetic metals Cr, Fe and Co too low in energy beside many of their compounds, so one that has been made can seem unstable, most of all where that element is among its competing phases.", "In our tests r²SCAN made most magnetic metals' net moments too large, a few by over half. A weak moment can be several times too large, and even a large one may not be real."], "caution": "Some of these results are doubtful; see the notes after them.", "values": {"magnetic_order": "ferromagnetic", "kind_of_order_is_decided_in_this_method": true, "net_moment_μB_per_formula_unit": 5.94, "magnetisation_T": 1.12, "site_moments_μB": {"Y1": -0.35, "Y2": -0.47, "Fe": 2.76, "Co1": 1.66, "Co2": 1.87}, "spin_polarisation_at_fermi_level_percent": -18, "list_of_orders": [{"order": "parallel spins", "energy_meV_per_magnetic_atom": 0}, {"order": "spins opposed in none of the Co2–Fe pairs at 2.44 Å, all at 2.48 Å and none of the Co1–Fe pairs at 2.55 Å (1.3 to 1.7 μB on Co)", "energy_meV_per_magnetic_atom": 110}, {"order": "spins opposed in all of the Co2–Fe pairs at 2.44 Å, none at 2.48 Å and none of the Co1–Fe pairs at 2.55 Å (1.2 to 1.7 μB on Co)", "energy_meV_per_magnetic_atom": 125}]}, "structure": {"cell": {"a": 5.156, "c": 24.219}, "sites": [["Y", "3a", 0, 0, 0], ["Y", "6c", 0, 0, 0.1421], ["Fe", "18h", 0.1657, 0.8343, 0.4141], ["Co", "3b", 0, 0, 0.5], ["Co", "6c", 0, 0, 0.3321]], "relaxed_in": "r²SCAN", "starting_structure": "a calculated one from the Open Quantum Materials Database"}, "ground_state": {"method": "r²SCAN", "program": "dft", "energy_above_hull_meV_per_atom": 56}, "notes_on_the_results": {"notes": ["By their coarse meshes of k-points, the list's energies can be several meV off.", "The polarisation is averaged over about 0.1 eV, and is negative since it favours the minority spin.", "The opposed moments on Y are too small to count in the order's name, and over 0.5 μB they would make it ferrimagnetic.", "This is the lowest state found from 16 collinear starts. The list's distances and energies, per Fe or Co atom, are from rougher runs with fewer k-points, on the structure relaxed from parallel spins. With the two compared states relaxed and with the full k-points, the best other state lies 98 meV per Fe or Co atom higher. The list leaves out further states, from +192 up."]}}